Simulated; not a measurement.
{"formula": "Eu2PI", "space_group": "R-3m", "property": "Bader charges", "method": {"name": "r²SCAN+rVV10, with Bader's analysis of the density", "program": "our DFT code", "known_error": "In our tests on over 100 crystals, our DFT code's and VASP's mean charges of an element differed by 0.01 e in the median, and by about 0.3 e at most, in perchlorates, where our DFT code's match a calculation with all the electrons."}, "notes": ["A Bader charge is not an oxidation state: in a salt it's usually smaller, and in an alloy it also counts how the atoms share the space.", "Our own script averages the atoms' charges, and gives any maximum of the density on a bond between two like atoms of a non-metal or metalloid to those atoms.", "Electrons between the atoms, as in an electride, count as an atom's unless the density has a maximum there.", "The values leave out spin–orbit coupling.", "The remaining notes are on the crystal's structure and ground state.", "r²SCAN can make the volume of a compound of divalent Eu 5% too small."], "caution": "The crystal's structure or ground state is in some doubt; see the notes after the results.", "structure": {"cell": {"a": 4.354, "c": 22.654}, "sites": [["Eu", "6c", 0, 0, 0.2666], ["P", "3a", 0, 0, 0], ["I", "3b", 0, 0, 0.5]], "relaxed_in": "r²SCAN+rVV10", "starting_structure": "a measured one from the Crystallography Open Database"}, "values": {"mean_charges_e": {"Eu": 1.37, "P": -1.91, "I": -0.84}, "mean_basin_volumes_Å3": {"Eu": 21.6, "P": 36.0, "I": 44.7}}, "ground_state": {"method": "r²SCAN+rVV10", "program": "our DFT code", "energy_above_hull_meV_per_atom": 0, "magnetic_order": "ferromagnetic", "kind_of_order_is_decided_in_this_method": false}, "notes_on_the_results": {"notes": ["The remaining notes are on the crystal's structure and ground state.", "Its volume ends 6% smaller than in the measured structure from which it began, which is beyond the usual error.", "The magnetic order is undecided, since the lowest states are too close to rank with confidence.", "r²SCAN puts europium's filled 4f states too high, which often closes a gap, and then makes its magnetic order unreliable. In that functional the crystal's electrons nearly fill whole bands, so the real one may well be a semiconductor.", "Spin–orbit coupling takes the ground state's density of states at the Fermi level from 0.41 to 0.97 per eV per atom. So large a change may come from a sharp peak, and is then unreliable.", "r²SCAN+rVV10 can choose the wrong magnetic order in a metal."]}, "run_times": {"this_property": ["Our DFT code, r²SCAN+rVV10 single point with Bader charges (4 atoms, 2,048 k-points, spin-polarised): 35 s on 16 vCPUs (AMD EPYC)."]}}